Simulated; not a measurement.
{"formula": "Ca8GaSn2", "space_group": "C2/m", "property": "plasma frequency and Fermi velocity", "method": {"name": "r²SCAN", "program": "The DFT code and BoltzTraP2 26.3.1", "known_error": "In our tests on 28 metals, its plasma frequencies missed the measured ones by 13% in the median and were mostly too high, most of all in the magnets Fe and FeSn, at 1.7 and 2.6 times the measured."}, "notes": ["BoltzTraP2 interpolated the bands from 10630 irreducible k-points. The sums over the Fermi surface are at 300 K, without spin–orbit coupling. The plasma frequency is Drude's, unscreened. All electrons are taken to have one mean free path λ, which isn't calculated. Correlations that make electrons heavier are left out.", "These are the figures of the magnetic order that is given, and can change much with that order."], "caution": "The crystal's structure or ground state is in some doubt; see the notes after the results.", "values": {"plasma_frequency_eV": 1.99, "rms_fermi_velocity_1e5_m_per_s": 3.39, "resistivity_times_mean_free_path_1e-16_ohm_m2": 45.5, "lowest_plasma_frequency_eV": 1.53, "highest_plasma_frequency_eV": 2.49, "resistivity_times_mean_free_path_along_best_axis_1e-16_ohm_m2": 31.8, "resistivity_times_mean_free_path_along_worst_axis_1e-16_ohm_m2": 66.2, "spin_polarisation_of_current_percent": 21}, "structure": {"cell": {"a": 19.304, "b": 5.31, "c": 7.276, "beta": 107.23}, "sites": [["Ca", "4i", 0.094, 0, 0.4352], ["Ca", "4i", 0.1547, 0, 0.9535], ["Ca", "4i", 0.292, 0, 0.7043], ["Ca", "4i", 0.4746, 0, 0.2096], ["Ga", "2a", 0, 0, 0], ["Sn", "4i", 0.3144, 0, 0.2873]], "relaxed_in": "r²SCAN", "starting_structure": "a calculated one from the Alexandria database"}, "ground_state": {"method": "r²SCAN", "program": "dft", "energy_above_hull_meV_per_atom": 52, "magnetic_order": "ferromagnetic"}, "notes_on_the_results": {"notes": ["The plasma frequency is 2.49 eV at 2° from the normal to the ab plane, 1.84 at 2° from a and 1.53 along b, with a root mean square of 1.99.", "The resistivity times λ is 31.8 × 10⁻¹⁶ Ω m² at 4° from the normal to the ab plane, 51.5 at 4° from a and 66.2 along b, with a harmonic mean of 45.5.", "The mean plasma frequency is 1.55 eV for the majority spin and 1.25 eV for the minority spin, which add in squares. In these sums the two spins have 0.27 and 0.16 states per eV and atom, with root-mean-square velocities of 3.30 and 3.53 × 10⁵ m/s. With one relaxation time, the current's spin polarisation is 21%, in favour of the majority spin.", "The remaining notes are on the crystal's structure and ground state.", "DFT often gives a metal weak moments that the real one lacks, so this one's may not be real."]}, "run_times": {"this_property": ["r²SCAN single point with band energies, 23 runs (11 atoms, 240 k-points, spin-polarised): from 29 s (bands at 58 k-points) to 2.0 min (bands at 1,181 k-points) on 16 vCPUs (AMD EPYC), summing to 31 min.", "BoltzTraP2, band interpolation and Boltzmann transport, 4 runs (11 atoms): from 2 s (10 bands, 58 irreducible k-points) to 9 s (10 bands, 1,332 irreducible k-points) on 4 vCPUs (AMD EPYC), summing to 16 s.", "BoltzTraP2, band interpolation and Boltzmann transport, 2 runs (11 atoms, 10 bands): 46 s (3,852 irreducible k-points) and 5.5 min (10,630 irreducible k-points) on 32 vCPUs (AMD EPYC).", "Together these used 12 vCPU-hours."]}}